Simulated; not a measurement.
{"formula": "Mg3Al2Si3O12", "space_group": "Ia-3d", "property": "the elastic constants, and the bulk, shear and Young's moduli", "method": {"name": "small strains, starting from the crystal as relaxed in BLYP", "program": "our DFT code", "run_in": "BLYP", "as_run": ["Our DFT code strained the relaxed crystal, in BLYP."], "in_general": "The cell is strained slightly along each independent direction, its atoms are relaxed, and the elastic constants are read from the stresses, in the ground state's own method and magnetic order. The moduli are Hill's means for a dense polycrystal at 0 K. They say how a perfect crystal gives at first, and nothing of when it yields or breaks. Our DFT code, VASP or ABINIT gives the forces and stresses, and our own scripts fit the constants to them. Outside our DFT code they also relax the atoms, and they correct VASP's stress for its cutoff."}, "notes": ["Our DFT code strained the relaxed crystal, in BLYP."], "structure": {"cell": {"a": 11.644}, "sites": [["Mg", "24c", 0.125, 0, 0.25], ["Al", "16a", 0, 0, 0], ["Si", "24d", 0.375, 0, 0.25], ["O", "96h", 0.0327, 0.549, 0.3464]], "relaxed_in": "BLYP", "starting_structure": "a measured one from the Crystallography Open Database"}, "values": {"bulk_modulus_in_GPa": 143, "shear_modulus_in_GPa": 71, "Young's_modulus_in_GPa": 183}, "notes_on_the_results": {"notes": ["Elastic constants in GPa (atoms relaxed under strains of about 1%): C₁₁ = 244, C₁₂ = 91.7, C₄₄ = 68.2.", "A polycrystal, by Hill's mean: bulk modulus 143 GPa, shear modulus 71.4 GPa, Young's modulus 183 GPa, Poisson's ratio 0.29."]}, "run_times": {"this_calculation": ["Our DFT code, BLYP relaxation in a fixed cell for the elastic constants, 3 runs (80 atoms, 3×3×3 k-mesh): from 17 s (1 step) to 49 s (6 steps) on 16 vCPUs (AMD EPYC), summing to 97 s."]}}